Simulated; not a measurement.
{"guest": "Ge", "face": "MnP-type RhSi(011)", "about": "Ge in place of Rh, from the face inwards. That bears on whether it gathers at the face of a growing film of RhSi, or is buried in it. The face was cut from the crystal with a = 5.57, b = 3.11, c = 6.39 Å, with Si outermost.", "method": "Plane-wave PAW DFT in VASP 6.6.1, with its usual datasets at 450 eV. rev-vdW-DF2 made the structures, from the proposals of the learned potential PET-MAD. RPBE, BEEF-vdW and r²SCAN+rVV10 are single points on those, with all lengths scaled to each one's own lattice. The face is an ideal one, in a small cell with no other defect, and energies are electronic unless they say otherwise. The slab is Rh32Si32, 9.8 Å thick with its lowest 20 atoms held, in a cell of 0.79 nm² by 23.6 Å. Its k-mesh is 3×3 for structures and 4×4 shifted for energies, which are extrapolated from a Gaussian smearing of 0.2 eV, and have a dipole correction. The slab's runs have no spin, and each state was tested for a magnet from one start in rev-vdW-DF2. Against rev-vdW-DF2's, lengths are +0.8% in RPBE, +0.5% in BEEF-vdW, -0.5% in r²SCAN+rVV10. The guest is counted from solid Ge, and the atom that it replaces from solid Rh, which needn't be in equilibrium with this compound.", "search": "One Rh atom was replaced in each of 3 of its planes. At each site, PET-MAD relaxed 32 starts up to 1.5 Å off the site, and DFT the lowest one or two that stayed within 2.4 Å of it and left the other atoms on theirs. Any structure in which whole planes of the film had slid was set aside, even if lower, since these values are for the unfaulted film. The guest may be lower between the atoms, on top of the face, or where a neighbour has filled the site, none of which is sought here, and nor is any barrier.", "known_errors": ["Our check against measurements, mostly quoted ones, had only lone atoms in pure metals, with no halogen and only two on a lattice site. It added the interstitials' zero-point energies. For the deepest H's energy against the enthalpy of solution in the bulk, in 14 cases (H), rev-vdW-DF2 was off by a mean 0.11 eV (24% of their mean size), and by 21% in the changes between them, which met our mark. The first figure is 42% in RPBE, 52% in BEEF-vdW and 23% in r²SCAN+rVV10. For the face's state against the deepest, beside the enthalpy of segregation, in 15 cases (C, S, Si and H), rev-vdW-DF2 was off by a mean 0.29 eV (23% of their mean size), and by 56% in the changes between them, which missed our mark. The first figure is 25% in RPBE, 25% in BEEF-vdW and 30% in r²SCAN+rVV10. Those on a lattice site were off by 0.70 eV (50%) and 0.75 eV (79%), against measurements that we had marked beforehand as weak.", "In random samples, the differences between a case's states and tops moved by a mean 0.01 eV (1% of their mean size) and at most 0.10 eV, in 174 cases, with two more k-points each way in rev-vdW-DF2. Lone atoms' formation energies then moved by a mean 0.01 eV (1% of their mean size) and at most 0.14 eV, in 171 cases. The Bader charges' grid wasn't tested.", "Our DFT code, a second code with its own datasets, differed on the energies between states and tops by a mean 0.02 eV (1% of their mean size) and at most 0.14 eV, in 122 cases, and in r²SCAN+rVV10 by a mean 0.02 eV (1% of their mean size) and at most 0.15 eV, in 122 cases. It didn't repeat the formation energies.", "On lattice sites, a larger slab moved those differences in rev-vdW-DF2 by a mean 0.11 eV (13% of their mean size) and at most 0.53 eV, in 18 cases, and the formation energies by a mean 0.09 eV (5% of their mean size) and at most 0.59 eV, in 20 cases.", "Between the atoms, a larger slab moved those differences in rev-vdW-DF2 by a mean 0.08 eV (4% of their mean size) and at most 0.37 eV, in 9 cases, and the formation energies by a mean 0.05 eV (4% of their mean size) and at most 0.20 eV, in 9 cases.", "With three times the starts, on the same potential, 1 of 119 states and 1 of 15 tops were new or over 0.05 eV lower."], "sites": [{"site_under_the_outermost_atoms_Å": 0.5, "the_guest_lies": "beside or over the vacancy, rather than in it", "formation_energy_eV": {"rev-vdW-DF2": 1.5, "RPBE": 1.7, "BEEF-vdW": 1.69, "r²SCAN+rVV10": 1.84, "range": "0.34 eV, 20% of their mean size", "signs": "agree"}, "energy_over_that_at_3.3_Å_eV": {"rev-vdW-DF2": -1.19, "RPBE": -1.05, "BEEF-vdW": -1.17, "r²SCAN+rVV10": -1.11, "range": "0.14 eV, 12% of their mean size", "signs": "agree"}, "in_rev-vdW-DF2": {"move_off_the_site_Å": 1.24, "height_over_the_clean_face's_outermost_atoms_Å": 0.56, "nearest_neighbours_Å": {"Rh": [2.51], "Si": [2.56, 2.77, 2.84, 2.9]}, "bader_charge_e": 0.22, "largest_move_of_a_film_atom_Å": 0.28, "it_and_its_neighbours_Å": "Ge 0.00 0.00 0.56; Rh 1.70 1.41 -0.63; Si 0.48 -2.44 -0.05; Si -0.58 1.84 -1.42; Si -2.61 -0.96 0.00; Si 1.97 -0.83 -1.39"}}, {"site_under_the_outermost_atoms_Å": 0.8, "the_guest_lies": "beside or over the vacancy, rather than in it", "formation_energy_eV": {"rev-vdW-DF2": 1.71, "RPBE": 1.9, "BEEF-vdW": 1.89, "r²SCAN+rVV10": 2.05, "range": "0.34 eV, 18% of their mean size", "signs": "agree"}, "energy_over_that_at_3.3_Å_eV": {"rev-vdW-DF2": -0.98, "RPBE": -0.84, "BEEF-vdW": -0.96, "r²SCAN+rVV10": -0.91, "range": "0.14 eV, 15% of their mean size", "signs": "agree"}, "in_rev-vdW-DF2": {"move_off_the_site_Å": 1.52, "height_over_the_clean_face's_outermost_atoms_Å": 0.68, "nearest_neighbours_Å": {"Si": [2.62, 2.7, 2.91, 3.08], "Rh": [2.63, 3.13]}, "bader_charge_e": 0.22, "largest_move_of_a_film_atom_Å": 0.29, "it_and_its_neighbours_Å": "Ge 0.00 0.00 0.68; Si -2.57 0.26 0.28; Rh 0.95 2.16 -0.49; Si -0.15 -2.62 0.05; Si 2.00 0.14 -1.43; Si -1.23 1.84 -1.45; Rh 2.05 -2.05 -0.50"}}, {"site_under_the_outermost_atoms_Å": 3.3, "the_guest_lies": "in the site", "formation_energy_eV": {"rev-vdW-DF2": 2.69, "RPBE": 2.75, "BEEF-vdW": 2.86, "r²SCAN+rVV10": 2.96, "range": "0.27 eV, 10% of their mean size", "signs": "agree"}, "in_rev-vdW-DF2": {"move_off_the_site_Å": 0.17, "height_over_the_clean_face's_outermost_atoms_Å": -3.17, "nearest_neighbours_Å": {"Si": [2.55, 2.59, 2.59, 2.69, 2.76, 2.78], "Rh": [2.65, 2.7, 2.71, 2.93]}, "bader_charge_e": 0.1, "largest_move_of_a_film_atom_Å": 0.44, "it_and_its_neighbours_Å": "Ge 0.00 0.00 -3.17; Si -2.23 -0.54 -4.28; Si 1.30 0.49 -5.36; Si 0.20 2.45 -2.35; Rh -0.80 0.84 -0.78; Si -0.81 -1.53 -1.11; Rh -2.05 1.74 -3.35; Rh -1.02 -2.50 -3.38; Si 2.58 -0.55 -2.35; Si 1.24 -2.24 -4.25; Rh 2.34 1.74 -3.37"}}], "doubts": ["Some of these results are doubtful; see the notes after them."], "notes_on_the_results": {"doubts": ["The state at 0.5 Å isn't the lowest that was found. A structure with the guest over 2.4 Å from the site lies 0.08 eV lower, in rev-vdW-DF2 on the structures' mesh, and such structures weren't sought for themselves.", "The state at 0.8 Å isn't the lowest that was found. A structure with the guest over 2.4 Å from the site lies 0.13 eV lower, in rev-vdW-DF2 on the structures' mesh, and such structures weren't sought for themselves.", "The state at 3.3 Å has a whole plane of the film shifted sideways by 0.3 Å, so its energy may depend on the slab's size.", "The state at 3.3 Å isn't the lowest that was found. A structure with one of the film's atoms moved by over 1.5 Å lies 0.13 eV lower, in rev-vdW-DF2 on the structures' mesh, and such structures weren't sought for themselves."]}, "run_times": ["a search with the learned potential PET-MAD, 4 runs (64 atoms): 43 to 84 s each on 16 vCPUs (AMD EPYC, Intel Xeon).", "rev-vdW-DF2 single point on a slab in our DFT code, 4 runs (64 atoms): 39 to 44 s each on 16 vCPUs (AMD EPYC, Intel Xeon).", "r²SCAN+rVV10 single point on a slab in our DFT code, 4 runs (64 atoms): 103 to 145 s each on 16 vCPUs (AMD EPYC, Intel Xeon)."]}